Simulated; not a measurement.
{"title": "On bare rutile GeO₂(110), one Ge atom takes 3 hfac", "sort": "removal by an acid", "process": "A model of a step in thermal atomic layer etching. Materials and reagents are varied systematically, so this pair needn't be a known or workable etch.", "surface": "bare rutile GeO₂(110). The reacting atom is one of the top Ge atoms, chosen for its low coordination. It starts with 5 O as neighbours.", "notation": "Each energy is that of its equation's right side less the left, so it's negative where energy is released. What isn't in square brackets is a gas. hfac is hexafluoroacetylacetonate.", "series": [{"series": "On oxides, a metal atom takes 3 hfac", "what_changes": "the surface", "here": "bare rutile GeO₂(110)"}, {"series": "On the (110) face of a rutile dioxide, a metal atom takes 3 hfac", "what_changes": "the compound", "here": "GeO₂"}, {"series": "On bare rutile GeO₂(110), one Ge atom takes 3 of an anionic ligand", "what_changes": "the ligand", "here": "hfac"}, {"series": "On bare rutile GeO₂(110), one Ge atom takes one hfac after another", "what_changes": "their number", "here": 3}], "method": {"slab": "The slab was cut from the bulk crystal, with 4 trilayers, of which the lowest 2 are held. Its back is bare and relaxed. For this record DFT relaxed all but the 96 held atoms of the slab's 192 (Ge₆₄O₁₂₈), in a periodic cell of 13.05 by 12.44 Å at 118° (1.43 nm²) that is 32.5 Å high.", "dft": "Plane-wave PAW DFT in our DFT code, with a cutoff of 570 eV (around which the plane waves fade out), the Γ point alone, Gaussian smearing of 0.02 eV and a dipole correction. Each gas is one molecule in a box, at the same cutoff. Structures were converged on r²SCAN+rVV10's own forces, to 0.03 eV/Å unless a doubt says otherwise, by our optimiser, in which a learned potential only chooses the next point. Each energy is then a single point with a search for lower electronic states, magnetic ones included. The values in HSE06-D3(BJ), rev-vdW-DF2, RPBE and ωB97M-V are such single points on r²SCAN+rVV10's structures, and not those methods' own minima or saddles. RPBE has no dispersion term, so can put a state that dispersion binds, as it does a large adsorbed molecule, far too high.", "search": "Each changed surface was searched with the potential PET-MAD-S 1.6, learned from r²SCAN without spin, with D3(BJ) added, in 576 to 672 relaxations from random starts, short hot dynamics, ligands placed anew, hops of anions and hops of protons. Only forms in which every ligand is whole and bonded to the reacting atom, and no other metal atom has moved by over 1.6 Å, were counted. Those counts include a deeper search, from new starts and with more moves of anions, for the surface with 2 hfac on its Ge atom and 2 H on its O atoms and the surface with 3 hfac on its Ge atom and 3 H on its O atoms. Molecules' shapes and spins were searched with the learned potential OrbMol-v2. DFT relaxed the lowest one or few of each, and its own lowest is given. A lower form may exist."}, "known_errors": ["This sort missed our check against whether acetylacetone etches oxide powders continuously, a little or not at all, which tests only an order. Over 9 cases, the energy of an atom's whole removal from one flat face in r²SCAN+rVV10 put 7 of 20 like pairs (35%) in the measured order, where the mark was 75% and chance gives 50%. So these energies alone don't tell which oxides an acid etches. No other acid was tested. Split afterwards, 4 of 6 pairs of one valence were right, but only 3 of the other 14. The likely reason is that these energies lack the entropy of the gas that is used up, and so favour a metal that takes more ligands.", "A search with twice the effort and another seed led DFT to a form of one of the changed surfaces over 0.1 eV lower in 11 of 46 repeated cases (by up to 1.33 eV). Those repeats were made without any deeper search. On halides, slabs with 1.5 to 2.1 times the atoms changed 12 cases' energies by 0.076 eV on average (2.1% of their mean size), and by at most 0.22. VASP, on the same structures and where it found the same total moments, changed 26 cases' energies by 0.035 eV on average (1.3% of their mean size), and by at most 0.18. A finer k-mesh changed 24 cases' energies by 0.007 eV on average (0.2% of their mean size), and by at most 0.08.", "With two or more ligands on the atom, one search alone can miss a far lower form. ", "Molecules and crystals passed our check of the changes between like cases, against measured or tabulated enthalpies, which include the vibrations that these energies lack. r²SCAN+rVV10's mean errors, with their shares of the enthalpies' mean size, were 0.17 eV (5%) for 19 sublimations of halides, 0.10 eV (9%) for 13 gaseous dimers and adducts, 0.31 eV (33%) for 9 gas reactions that each exchange two to four F for Cl (half of it from InF₃ alone) and 0.33 eV (35%) for 4 reactions that form gaseous acetylacetonates. In the first two groups its values mostly lie above the enthalpies. On r²SCAN+rVV10's structures the four shares were 4, 8, 50 and 52% in HSE06-D3(BJ); 11, 10, 39 and 46% in rev-vdW-DF2; 43, 42, 41 and 53% in RPBE; 4, 5, 35 and 24% in ωB97M-V.", "Energies are electronic ones, extrapolated to no smearing, with no zero-point, thermal or entropy terms and no spin–orbit coupling. They hold for this slab and coverage, and the slab's size wasn't varied for this case.", "These are differences between minima. No barrier was calculated, nor any decomposition of the ligands, and each gas is the one written molecule, though some would condense or form larger ones."], "doubts": ["Binding on this face changes with the number of layers. On the bare slab, split water is bound about 0.1 eV (7%) more weakly than with five or six.", "Some of these results are doubtful; see the notes after them."], "values": [{"quantity": "energy to take up the last ligand from its acid", "definition": "[the surface with 2 hfac on its Ge atom and 2 H on its O atoms] + Hhfac → [the surface with 3 hfac on its Ge atom and 3 H on its O atoms]", "eV": {"r²SCAN+rVV10": -1.14, "HSE06-D3(BJ)": -0.88, "rev-vdW-DF2": -0.8, "RPBE": 0.33, "ωB97M-V": -1.21}, "agreement": "The 4 methods with dispersion agree on the sign, and span 0.41 eV, or 36% of r²SCAN+rVV10's value. RPBE, without dispersion, has the opposite sign to r²SCAN+rVV10."}], "notes": ["In the search for the surface with 2 hfac on its Ge atom and 2 H on its O atoms, the learned potential met a form 2.26 eV below its own lowest, in which a ligand was no longer bonded to the reacting atom, and which DFT didn't calculate. That form was passed over, so the state may be metastable.", "With 2 hfac, the Ge atom has moved 2.2 Å from its site, and is already partly removed.", "In the search for the surface with 3 hfac on its Ge atom and 3 H on its O atoms, the learned potential met a form 1.24 eV below its own lowest, in which a ligand was no longer bonded to the reacting atom, and which DFT didn't calculate. That form was passed over, so the state may be metastable.", "With 3 hfac, the Ge atom has moved 6.0 Å from its site, and is already partly removed."], "states": {"about": "All of these are r²SCAN+rVV10's, unless a key names another method. An atom's number is its place in the cell, and a bonded neighbour is any atom within about 1.3 times the sum of the covalent radii. A slab's gap and edges are those of the whole thin slab at its k-points, surface states and underside included, so they aren't the material's own. The dipole is the whole cell's, and is positive where its positive end is on top. Numbers differ from state to state. Positions are those of the reacting atom, its ligands and their bonded neighbours, or of the atoms around a vacancy, with the vacuum along +z.", "each": [{"state": "the starting surface", "formula": "Ge₆₄O₁₂₈", "bonded_neighbours_Å": {"Ge154": "O138 1.79, O175 1.87, O170 1.87, O178 1.87, O183 1.87"}, "bonds_that_tie_it_to_the_surface_Å": {"Ge154": [1.79, 1.87, 1.87, 1.87, 1.87]}, "bader_charges_e": {"Ge154": 2.53}, "gap_eV": {"r²SCAN+rVV10": 2.3, "HSE06-D3(BJ)": 3.5}, "band_edges_from_the_vacuum_eV": {"r²SCAN+rVV10": {"highest_filled": -8.28, "lowest_empty": -5.98}, "HSE06-D3(BJ)": {"highest_filled": -9.14, "lowest_empty": -5.64}}, "dipole_e_Å": 0.0, "positions_Å": "O138 6.08 6.84 14.67; Ge154 6.08 6.84 16.47; O170 6.79 8.54 16.76; O175 4.27 7.17 16.76; O178 7.89 6.50 16.76; O183 5.37 5.14 16.76"}, {"state": "the surface with 2 hfac on its Ge atom and 2 H on its O atoms", "formula": "Ge₆₄C₁₀H₄O₁₃₂F₁₂", "other_starts_relaxed_by_dft_lie_higher_by_eV": [0.07, 0.16], "bonded_neighbours_Å": {"Ge154": "O193 1.81, O186 1.86, O178 1.91, O183 1.91, O220 1.95, O208 1.96", "H207": "O187 0.97", "H222": "O175 1.00"}, "bonds_that_tie_it_to_the_surface_Å": {"Ge154": [1.86, 1.91, 1.91]}, "ligands'_bonds_to_metal_atoms_Å": ["hfac: O193–Ge154 1.81, O205–Ge159 1.97", "hfac: O208–Ge154 1.96, O220–Ge154 1.95"], "rise_from_its_starting_place_Å": 1.78, "bader_charges_e": {"Ge154": 2.6, "O193": -1.24, "O205": -1.24, "O208": -1.2, "O220": -1.2, "sum over the ligands": -1.35}, "gap_eV": {"r²SCAN+rVV10": 2.32, "HSE06-D3(BJ)": 3.51}, "dipole_e_Å": 0.91}, {"state": "the surface with 3 hfac on its Ge atom and 3 H on its O atoms", "formula": "Ge₆₄C₁₅H₆O₁₃₄F₁₈", "other_starts_relaxed_by_dft_lie_higher_by_eV": [0.07, 0.11, 0.13, 0.32], "bonded_neighbours_Å": {"Ge154": "O188 1.79, O235 1.88, O195 1.90, O209 1.90, O221 1.95, O207 1.96", "H193": "O183 0.99", "H194": "O170 0.97", "H237": "O192 0.97"}, "bonds_that_tie_it_to_the_surface_Å": {"Ge154": [1.79]}, "ligands'_bonds_to_metal_atoms_Å": ["hfac: O195–Ge154 1.90, O207–Ge154 1.96", "hfac: O209–Ge154 1.90, O221–Ge154 1.95", "hfac: O223–Ge153 2.07, O235–Ge154 1.88"], "rise_from_its_starting_place_Å": 3.26, "bader_charges_e": {"Ge154": 2.61, "O195": -1.19, "O207": -1.2, "O209": -1.19, "O221": -1.2, "O223": -1.2, "O235": -1.25, "sum over the ligands": -1.97}, "gap_eV": {"r²SCAN+rVV10": 1.95, "HSE06-D3(BJ)": 3.14}, "band_edges_from_the_vacuum_eV": {"r²SCAN+rVV10": {"highest_filled": -6.32, "lowest_empty": -4.36}, "HSE06-D3(BJ)": {"highest_filled": -7.15, "lowest_empty": -4.01}}, "dipole_e_Å": 1.55, "positions_Å": "Ge153 9.03 1.40 16.60; Ge154 10.71 4.93 19.72; O170 6.88 8.64 16.87; O183 5.34 5.07 16.67; O188 10.29 5.36 18.04; O192 15.03 8.32 17.99; H193 5.86 5.74 16.16; H194 6.32 7.85 16.93; O195 8.84 4.82 20.02; C196 8.16 4.98 21.08; C197 6.65 5.08 20.84; F198 6.03 5.50 21.96; F199 6.37 5.93 19.86; F200 6.17 3.88 20.53; C201 8.68 5.02 22.37; C202 10.03 4.81 22.55; C203 10.63 4.76 23.96; F204 11.17 3.56 24.18; F205 11.60 5.68 24.06; F206 9.72 5.00 24.90; O207 10.91 4.63 21.64; H208 8.03 5.17 23.21; O209 12.61 5.02 19.82; C210 13.29 5.95 20.34; C211 14.78 5.59 20.48; F212 15.18 4.78 19.51; F213 14.99 4.99 21.65; F214 15.55 6.70 20.44; C215 12.86 7.18 20.79; C216 11.54 7.56 20.57; C217 11.16 9.04 20.70; F218 9.91 9.18 21.15; F219 11.98 9.69 21.53; F220 11.24 9.62 19.49; O221 10.58 6.83 20.19; H222 13.57 7.90 21.15; O223 8.80 1.37 18.65; C224 9.30 0.76 19.59; C225 8.35 -0.17 20.37; F226 7.20 -0.36 19.72; F227 8.06 0.39 21.56; F228 8.90 -1.37 20.62; C229 10.61 0.91 20.12; C230 11.36 2.04 19.99; C231 12.77 2.03 20.59; F232 12.85 2.82 21.68; F233 13.13 0.80 20.98; F234 13.66 2.47 19.71; O235 10.96 3.11 19.33; H236 11.02 0.09 20.70; H237 15.42 7.68 18.61"}, {"state": "Hhfac", "formula": "C₅H₂O₂F₆", "bonded_neighbours_Å": {"H1": "O14 1.01"}, "bader_charges_e": {"H1": 0.65, "O14": -1.16}}]}, "notes_on_the_results": {"doubts": ["In the surface with 3 hfac on its Ge atom and 3 H on its O atoms the ligands come within 2.9 Å of their periodic images, so its energy is that of a crowded layer."]}, "run_times": ["r²SCAN+rVV10 relaxation in our DFT code, with the learned potential PET-MAD choosing the steps, 9 runs (192 to 237 atoms): 78 to 238 s each on 16 vCPUs (AMD EPYC, Intel Xeon).", "r²SCAN+rVV10 single point in our DFT code, with a search for lower electronic states, 9 runs (192 to 237 atoms): 128 to 542 s each on 16 vCPUs (AMD EPYC, AMD EPYC 9755, Intel Xeon, Intel Xeon 6975P-C).", "search for low forms with the learned potential PET-MAD and D3(BJ), 8 runs (192 to 237 atoms): 2,578 to 10,484 s each on 16 vCPUs (AMD EPYC, Intel Xeon).", "rev-vdW-DF2 single point in our DFT code, with a search for lower electronic states, 3 runs (192 to 237 atoms): 152 to 276 s each on 16 vCPUs (AMD EPYC 9755, Intel Xeon, Intel Xeon 6975P-C).", "RPBE single point in our DFT code, with a search for lower electronic states, 3 runs (192 to 237 atoms): 90 to 151 s each on 16 vCPUs (AMD EPYC, AMD EPYC 9755, Intel Xeon 6975P-C).", "HSE06-D3(BJ) single point in our DFT code, with a search for lower electronic states, 3 runs (192 to 237 atoms): 20 to 30 s each on one H100.", "ωB97M-V single point in our DFT code, with a search for lower electronic states, 3 runs (192 to 237 atoms): 46 to 71 s each on one H100.", "search for a molecule's low forms with the learned potential OrbMol-v2 (15 atoms): 82 s on 8 vCPUs (AMD EPYC).", "r²SCAN+rVV10 relaxation of a molecule in our DFT code, with the learned potential OrbMol-v2 choosing the steps (15 atoms): 27 s on 16 vCPUs (AMD EPYC).", "r²SCAN+rVV10 single point of a molecule in our DFT code, with a search for lower electronic states (15 atoms): 29 s on 16 vCPUs (AMD EPYC).", "rev-vdW-DF2 single point of a molecule in our DFT code, with a search for lower electronic states (15 atoms): 20 s on 16 vCPUs (AMD EPYC).", "RPBE single point of a molecule in our DFT code, with a search for lower electronic states (15 atoms): 13 s on 16 vCPUs (AMD EPYC).", "HSE06-D3(BJ) single point of a molecule in our DFT code, with a search for lower electronic states (15 atoms): 19 s on one H200.", "ωB97M-V single point of a molecule in our DFT code, with a search for lower electronic states (15 atoms): 22 s on one H200."]}